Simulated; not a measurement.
{"formula": "Ag2Cr3SbS8", "space_group": "R-3m", "property": "lattice thermal conductivity", "of": {"temperature_K": 300}, "method": {"name": "the phonons' Boltzmann equation with three-phonon, four-phonon and isotope scattering but none by electrons or spins, and wave-like tunnelling between branches, on forces from r²SCAN", "program": "The DFT code, phono3py 4.13 and FourPhonon 1.3, with our own scripts for the force constants", "known_error": "In our test of r²SCAN near 300 K on 44 crystals that are bonded in three dimensions, it lay typically 13% above single crystals' measured values and 50% above polycrystals', and one in ten was off by a factor of 2. None of those was a metal or a magnet, or held hydrogen."}, "notes": ["The crystal is taken as perfectly ordered, and any mixing of its elements on one kind of site, as in a solid solution, would usually lower the conductivity, and greatly if their masses differ widely.", "The conductivity is a mean over directions, for the perfect lattice as it is at 0 K, whether or not that survives to this temperature.", "The force constants were fitted to the forces in 46 randomly displaced supercells, without the long-range forces of Born charges, which need a gap.", "The forces are those of the antiferromagnetic state that was calculated, at 0 K. Heat that the spins carry is left out, and so is their scattering of phonons. That scattering would lower the lattice's part, above all where the spins are disordered.", "In r²SCAN the crystal has no gap, or one of under 0.1 eV. Heat that electrons carry, which is most of a good metal's, is left out, and so is their scattering of phonons. In our test, InAs, InSb and black phosphorus, whose calculated gaps are under 0.1 eV, came within 13% of their measured conductivities. Cu, TiC and θ-TaN came within 15% of the lattice's part in published calculations that have that scattering, but W was 4 times as high. Al was about 2 to 3.5 times as high as published even without it. TiN, HfN, TaC and NbC, which were checked for their high values, were 4 to 9 times as high as published lattice parts.", "The strongest bonds set the cubic forces' share, which says little of a loosely held atom.", "The carriers' medians are weighted by the heat that each mode carries, and that of the free path needn't be the product of the other two. These medians follow whichever modes still carry the heat, so more scattering can raise them.", "Branches are counted from the lowest at each wavevector.", "The phonons' mesh has 729 wavevectors, and a listed mode's share of the heat is that of all its equivalent wavevectors together. The modes nearest Γ also stand for the longer waves that the mesh misses, so their shares, and those of the lowest frequencies, depend on the mesh.", "Tunnelling between branches is in the conductivity, and is left out of the shares of the heat and of the medians.", "An element's sites are numbered in the order in which the structure lists them.", "The heat capacity and the diffusivity too are the vibrations' alone.", "The supercells' electrons are smeared by 0.2 eV, which weakens any anomaly that comes from the Fermi surface.", "Wavevectors q are in the reciprocal axes of the conventional cell.", "The values leave out spin–orbit coupling.", "The remaining notes are on the crystal's structure and ground state.", "r²SCAN can choose the wrong magnetic order, or give one to a crystal that really has none."], "caution": "The crystal's structure or ground state is in some doubt; see the notes after the results.", "structure": {"cell": {"a": 7.252, "c": 18.098}, "sites": [["Ag", "6c", 0, 0, 0.3672], ["Cr", "9d", 0.5, 0, 0.5], ["Sb", "3a", 0, 0, 0], ["S", "6c", 0, 0, 0.2333], ["S", "18h", 0.1538, 0.8462, 0.0916]], "relaxed_in": "r²SCAN", "starting_structure": "a guess, made by putting other elements into another crystal's structure, and relaxing or resizing it with learned potentials"}, "values": {"conductivity_W_per_m_K": 4.6, "conductivity_by_axis_W_per_m_K": {"a": 4.7, "b": 4.7, "c": 4.5}, "isotopically_pure_conductivity_W_per_m_K": 4.7, "conductivity_in_100_nm_grains_W_per_m_K": 2.7, "conductivity_by_axis_within_one_100_nm_grain_W_per_m_K": {"a": 2.9, "b": 2.9, "c": 2.5}, "frequency_below_which_heat_is_carried_in_100_nm_grains_cm-1": {"50%": 61, "90%": 203}, "percent_of_heat_by_the_lowest_three_branches_in_100_nm_grains": 53, "lattice_thermal_diffusivity_mm2_per_s": 2.4, "isochoric_heat_capacity_MJ_per_m3_K": 1.89, "heat_carriers": {"median_free_path_nm": 54, "median_speed_km_per_s": 2.4, "median_lifetime_ps": 24, "percent_of_heat_capacity_that_carries_half_the_heat": 0.67}, "frequency_below_which_heat_is_carried_cm-1": {"50%": 43, "90%": 151}, "percent_of_heat_by_frequency_cm-1": {"0 to 25": 22, "25 to 50": 39, "50 to 75": 10, "75 to 100": 3, "100 to 125": 10, "125 to 150": 5, "150 to 175": 2, "175 to 200": 1, "200 to 225": 2, "over 225": 4}, "percent_of_heat_by_branch": {"1": 23, "2": 28, "3": 21, "4": 0, "5": 1, "6": 1, "7 to 42": 27}, "modes_that_carry_the_most_heat": [{"branch": 3, "at": "q = (1/9, 0, 0)", "equivalent_wavevectors": 6, "frequency_cm-1": 30, "speed_km_per_s": 4.9, "lifetime_ps": 66, "percent_of_heat": 7.5}, {"branch": 2, "at": "q = (1/9, 0, 0)", "equivalent_wavevectors": 6, "frequency_cm-1": 15, "speed_km_per_s": 2.6, "lifetime_ps": 170, "percent_of_heat": 5.3}, {"branch": 1, "at": "q = (1/9, 0, 0)", "equivalent_wavevectors": 6, "frequency_cm-1": 15, "speed_km_per_s": 2.6, "lifetime_ps": 140, "percent_of_heat": 4.7}, {"branch": 3, "at": "q = (0, 0, 1/3)", "equivalent_wavevectors": 2, "frequency_cm-1": 35, "speed_km_per_s": 5.6, "lifetime_ps": 55, "percent_of_heat": 3.2}, {"branch": 3, "at": "q = (0, 1/9, 1/3)", "equivalent_wavevectors": 6, "frequency_cm-1": 43, "speed_km_per_s": 4.8, "lifetime_ps": 27, "percent_of_heat": 2.8}, {"branch": 2, "at": "q = (1/9, 0, 1/3)", "equivalent_wavevectors": 6, "frequency_cm-1": 24, "speed_km_per_s": 2.8, "lifetime_ps": 80, "percent_of_heat": 2.7}, {"branch": 1, "at": "q = (0, 1/9, 1/3)", "equivalent_wavevectors": 6, "frequency_cm-1": 24, "speed_km_per_s": 2.7, "lifetime_ps": 80, "percent_of_heat": 2.5}, {"branch": 3, "at": "q = (1/9, 0, 1/3)", "equivalent_wavevectors": 6, "frequency_cm-1": 45, "speed_km_per_s": 4.6, "lifetime_ps": 24, "percent_of_heat": 2.3}], "heat_capacity_weighted_anharmonic_linewidth_percent_of_frequency": 1.2, "cubic_forces_at_classical_thermal_displacements_percent_of_harmonic": 17, "four_phonon_percent_of_heat_carrying_phonons_scattering": 8, "tunnelling_percent_of_conductivity": 3}, "ground_state": {"method": "r²SCAN", "program": "dft", "energy_above_hull_meV_per_atom": 0, "magnetic_order": "antiferromagnetic"}, "notes_on_the_results": {"notes": ["The conductivity would be 8% higher without four-phonon scattering, and 1% higher in the relaxation-time approximation.", "Our own correction for the longest sound waves, which phono3py's mesh samples poorly, gives 15% of the conductivity.", "The grains' walls are taken to scatter every phonon. The conductivity in grains includes 0.16 W/(m K) of tunnelling, which was calculated again with the walls' scattering added to the modes' widths. The values by axis within one grain include tunnelling.", "Tunnelling isn't calculated again for the mean values without four-phonon scattering and with one isotope of each element, but is held at 0.16 W/(m K).", "By the fitted force constants, the lowest optical mode at Γ is 76 cm⁻¹, moving the atoms mostly perpendicular to c, with 97% of its kinetic energy on Ag; and the lowest mode of the waves that double the cell, at q = (1/2, 0, 1/2), is 47 cm⁻¹, moving the atoms mostly perpendicular to c, with 44% of its kinetic energy on Ag, 23% on Sb, 22% on S (18% on S2) and 11% on Cr. A mode can be low because its atoms are heavy, so these shares needn't show which atom is held most loosely.", "A separate calculation of its harmonic spectrum, by frozen waves, found no imaginary mode at its own wavevectors.", "The remaining notes are on the crystal's structure and ground state.", "The ground state's band edges weren't searched for again with spin–orbit coupling, so its gap with that may be too wide.", "Calculated moments can open a gap as narrow as this crystal's in one that is really a metal, as r²SCAN's do in TaSe₂, though a real gap may also be wider."]}, "run_times": {"this_property": ["Drawing of randomly displaced supercells: 2 s on 4 vCPUs (AMD EPYC).", "r²SCAN single point, 50 runs (spin-polarised): from 45 s (84 atoms, 2×2×2 k-mesh) to 5.5 min (140 atoms, 16 k-points) on 16 vCPUs (AMD EPYC), summing to 1.9 h.", "phono3py and FourPhonon, phonon Boltzmann transport with three-phonon scattering and randomly sampled four-phonon processes, after a fit of force constants to given forces (14 atoms, 729 three-phonon q-points): 5.9 min on 16 vCPUs (AMD EPYC).", "Together these used 31 vCPU-hours."]}}